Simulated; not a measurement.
{"formula": "Ga2S3", "space_group": "P6_1", "property": "pair of antisites", "of": {"defect": "Ga and S on each other's sites", "ends_as": "another defect, in which an exchanged atom lies far from the site that it was given", "charge": 0}, "method": {"name": "r²SCAN supercell, relaxed in a fixed cell", "program": "dft", "known_error": "It wasn't checked against measurement; in seven tests a larger cell changed it by up to 0.34 eV, and may change it by more where the two atoms aren't neighbours or leave their sites."}, "notes": ["Two nearby atoms of unlike elements, from among Ga and S, were exchanged in a supercell of 90 atoms that repeats every 11.2 Å, and all atoms were relaxed in the fixed cell.", "Only the neutral defect was calculated, though in a crystal with a gap a charged one may cost less.", "An element's sites are numbered in the order in which the structure lists them.", "The remaining notes are on the crystal's structure and ground state.", "The gap in r²SCAN is typically 20 to 30% too narrow, by our tests."], "caution": "Some of these results are doubtful; see the notes after them.", "structure": {"cell": {"a": 6.477, "c": 18.14}, "sites": [["Ga", "6a", 0.0055, 0.3316, 0], ["Ga", "6a", 0.0183, 0.364, 0.6636], ["S", "6a", 0.0014, 0.3457, 0.872], ["S", "6a", 0.0149, 0.3337, 0.5363], ["S", "6a", 0.0138, 0.6744, 0.7113]], "relaxed_in": "r²SCAN", "starting_structure": "a calculated one from the Materials Cloud three-dimensional crystals database, as copied in the data set Massive Atomic Diversity"}, "values": {"energy_to_exchange_two_nearby_atoms_eV": 4.06}, "ground_state": {"method": "r²SCAN", "program": "dft", "energy_above_hull_meV_per_atom": 0, "magnetic_order": "none"}, "notes_on_the_results": {"notes": ["The cheapest pair that stays exchanged is Ga1–S3 (2.20 Å), whose exchange takes 4.06 eV.", "The exchanged Ga ends 1.6 Å from the site that it was given, so the energy is that of what the swap turns into, and not of a plain pair of antisites. The distances that shorten by 0.4 Å or more, to under 3.6 Å, are 1 Ga–S from 3.71 to 2.33 Å, 1 Ga–S from 3.75 to 2.62 Å, 1 Ga–Ga from 3.84 to 3.23 Å, 1 Ga–S from 3.70 to 3.17 Å, 1 S–S from 3.76 to 3.22 Å, 1 S–S from 3.78 to 3.33 Å and 1 more, which may include new bonds. Besides, 1 S and 1 Ga move by 0.9 to 1.6 Å.", "The crystal's gap in r²SCAN is 2.31 eV, and the swap leaves 2.0 electrons in it, about 0.5 eV above the valence band, and 2.0 empty states in it, about 2.0 eV above the valence band.", "A learned potential (PET-OMat) gave DFT its first guesses. It also pushed the atoms around this pair to look for other minima, and the lowest that it reached in that way led DFT to the form that counts. Also relaxed: Ga1–S2 (2.33 Å), 0.56 eV higher; Ga1–S1 (2.31 Å), 0.83 eV higher; Ga2–S3 (4.27 Å) from a pushed guess, 1.24 eV higher; Ga2–S3 (4.54 Å), 1.42 eV higher; Ga2–S3 (4.27 Å) from its first guess, 1.43 eV higher; Ga2–S3 (4.19 Å) from its first guess, 1.47 eV higher; Ga2–S3 (4.50 Å), 1.49 eV higher; Ga2–S3 (4.19 Å) from a pushed guess, 1.93 eV higher; Ga2–S1 (3.78 Å), 2.10 eV higher; Ga2–S1 (4.22 Å), 2.25 eV higher. Ga2–S3 (2.20 Å) and Ga2–S1 (2.31 Å) don't count, since on relaxing one of the two atoms goes back to its own site. Further pairs were relaxed only with that potential, which puts Ga2–S2 (2.34 Å) and Ga2–S2 (2.32 Å) higher, though it can misrank them."]}, "run_times": {"this_property": ["The learned potential PET-OMat, relaxations of a supercell with an antisite pair, 2 runs (90 atoms): 87 s (7 defect positions) and 2.2 min (6 defect positions) on 16 vCPUs.", "r²SCAN relaxation in a fixed cell, 16 runs (90 atoms, 4 k-points): from 41 s (6 steps) to 2.7 min (22 steps) on 16 vCPUs (AMD EPYC), summing to 20 min.", "r²SCAN single point, 30 runs (90 atoms): from 36 s (4 k-points, spin-polarised) to 88 s (18 k-points) on 16 vCPUs (AMD EPYC), summing to 27 min.", "r²SCAN single point, 2 runs (30 atoms): 18 s (12 k-points) and 43 s (54 k-points) on 4 vCPUs (AMD EPYC).", "Together these used 14 vCPU-hours.", "Its runs, timed or not, include those on the perfect crystal."]}}